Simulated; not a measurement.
{"material": "amorphous SiO₂/largely crystalline HfO₂ with an oxide layer of 75% Sr and 25% La", "family": "dipole layers between amorphous silica and largely crystalline hafnia", "design": {"dopant": "La", "codopant": "Sr", "share": 75}, "added_cations_1e14_per_cm2": {"La": 1.81, "Sr": 5.44}, "method": "Learned potentials made this structure. NEP89 quenched the two films, and PET-MAD relaxed them, and then, with every mass set to 25 u, melted the middle of the stack at 5000 K, held it at 3200 K for 4.5 ps, cooled it to 1400 K in 9 ps and then to 100 K, and relaxed it. r²SCAN at 500 eV (PAW, Γ point, dipole correction) then relaxed it for up to 12 steps, towards 0.12 eV/Å. Atoms tagged 0 stayed where the potentials put them, and those tagged 2 moved as one body. The undoped stacks' and crystalline oxides' values were calculated beforehand in the DFT code, with the same PAW files. A threshold shift is the vacuum step of a blank, which is the same stack with a layer of HfO₂, less this stack's.", "check_against_measurements": "This method missed its check: for six elements, differences between mean shifts were 0.32 V off, where 0.25 was allowed and predicting no change gives 0.44. That supports a large change's direction, and not its size. The other quantities are unchecked. Measured with Sr alone, in other stacks: the most negative of five caps of unknown dose (Kirsch et al., Applied Physics Letters, 2008), whose shifts were 0.25 to 0.6 V in size (Sivasubramani et al., VLSI Symposium 2007).", "limits": "There is no silicon channel, gate metal or fixed charge, and the layer was put at the interface by hand. The potentials have no explicit long-range electrostatics. PET-MAD's energies favour large dipoles more than r²SCAN's do, so it probably exaggerates differences between layers. The slab's free faces can set its gap. The melt's height is fixed by an assumed volume for each oxide, which the added thickness mostly repeats.", "note": "This is one small glass. Its step scatters from glass to glass by 0.6 to 1.2 V, depending on the layer, so only the mean of many is a prediction. A state's shares are as the DFT code divides it among the atoms, and another division would give other shares.", "zero_of_the_shifts": "The blank only adds HfO₂ to HfO₂, which should shift nothing, yet its vacuum step lies 0.26 ± 0.05 V from that of the stack with no layer, for an unknown cause. So the zero of these shifts is unsure by about that much, and those from the blank were mostly more negative than the measured ones.", "threshold_shift_of_all_cells_V": {"mean": -1.017, "standard_error": 0.077, "cells": 128, "mean_from_the_stack_with_no_layer": -0.752}, "r2SCAN": {"vacuum_step_hafnia_less_silica_eV": -0.624, "slab_gap_eV": 4.438, "highest_filled_state_shares": {"O": 0.94, "Si": 0.0, "Hf": 0.04, "Sr": 0.02, "La": 0.01}, "lowest_empty_state_shares": {"O": 0.41, "Si": 0.01, "Hf": 0.57, "Sr": 0.01, "La": 0.0}, "threshold_shift_V": -0.344, "largest_force_left_eV_per_angstrom": 0.11, "dopants": {"La": {"effective_coordination_number": 5.01, "oxygen_bond_angstrom": 2.41, "share_of_its_oxygens_on_Si": 0.4, "share_of_its_oxygens_on_Hf": 0.7}, "Sr": {"effective_coordination_number": 5.02, "oxygen_bond_angstrom": 2.513, "share_of_its_oxygens_on_Si": 0.58, "share_of_its_oxygens_on_Hf": 0.5}}, "Si_O_Si_bridges": 42, "oxygens_on_one_Si": 12, "O_O_bonds": 0}, "structure_from_the_learned_potentials": {"cell_angstrom": [10.5, 10.5, 30.0], "elements": "O O O Si O O Si O O Si Si Si O O Si Si O Si O Si O Si Si Si O O Si O Si O O O Si Si O O Si O O Si O O Si O O O O O O O O O O Si O Si Si O O Si O O O O O O O O Si O O O O Hf Hf O O O O O O O O Hf Hf O O Hf O O O Hf O O O O Hf Hf O O O O Hf O Hf O O O Hf O Hf Hf O O O O O Hf Hf Hf O O O Hf Hf O O Hf O Hf O O O Hf O Hf O O O O Hf O Hf O O O Sr Sr O Sr Sr Sr O O O O Sr La O O La", "tags": "01101111001111000100001000001101110101111011110100001100111001111000101021211221222121121211111111222211122221221211122112212211122222112112221111111111111111111", "positions_angstrom": [[9.99, 1.163, 5.688], [9.267, 0.952, 9.862], [10.474, 8.342, 15.909], [6.334, 0.602, 7.478], [10.159, 8.236, 9.662], [9.925, 1.176, 13.859], [8.521, 1.894, 14.238], [0.428, 9.148, 11.936], [8.33, 4.993, 8.181], [7.31, 4.896, 9.445], [0.087, 1.819, 9.6], [4.375, 8.987, 10.118], [6.921, 1.236, 11.144], [10.457, 3.049, 10.606], [10.016, 8.405, 8.069], [2.273, 7.023, 7.298], [2.165, 5.665, 6.4], [8.073, 6.223, 11.865], [5.89, 4.426, 8.764], [10.462, 2.546, 6.477], [2.137, 4.033, 8.47], [7.879, 7.685, 6.255], [3.949, 3.704, 11.885], [8.198, 4.75, 6.564], [9.816, 9.944, 7.568], [5.176, 10.099, 6.926], [4.969, 8.501, 7.148], [7.59, 0.715, 6.46], [6.996, 2.779, 11.586], [7.406, 6.22, 10.359], [8.616, 7.689, 7.692], [5.536, 3.434, 11.69], [0.128, 4.382, 11.478], [9.635, 8.638, 11.114], [2.608, 6.528, 8.823], [7.709, 3.625, 10.397], [9.007, 10.452, 6.243], [3.176, 2.319, 11.482], [3.488, 4.844, 10.742], [7.833, 0.326, 10.189], [2.542, 10.497, 12.183], [3.49, 7.952, 6.704], [2.08, 8.914, 11.995], [0.924, 5.414, 10.469], [8.296, 9.542, 11.069], [4.888, 9.366, 19.941], [8.546, 9.016, 5.491], [9.221, 5.075, 11.936], [6.987, 0.029, 8.843], [0.841, 7.789, 7.348], [8.214, 6.169, 5.721], [1.482, 3.083, 6.117], [2.833, 8.447, 10.603], [3.772, 0.791, 17.082], [6.249, 7.796, 6.41], [5.566, 3.624, 7.366], [2.299, 5.177, 9.644], [6.918, 6.176, 12.94], [1.469, 1.018, 9.937], [2.477, 4.132, 6.885], [10.492, 2.224, 8.06], [7.745, 2.814, 13.036], [5.333, 8.638, 11.308], [3.991, 0.123, 9.938], [3.762, 4.264, 13.359], [5.664, 2.043, 7.678], [4.088, 3.887, 6.737], [4.992, 8.235, 8.737], [2.837, 0.872, 10.814], [6.736, 4.058, 6.317], [0.925, 4.153, 12.812], [9.41, 3.754, 6.134], [3.604, 0.428, 22.495], [8.756, 0.407, 20.311], [2.192, 5.685, 22.98], [2.246, 7.14, 18.872], [5.279, 1.176, 17.619], [8.813, 2.186, 24.459], [8.814, 9.182, 24.461], [3.831, 9.713, 16.796], [1.077, 0.435, 22.694], [6.328, 3.936, 22.695], [0.755, 9.186, 24.506], [10.173, 4.052, 16.412], [10.108, 0.434, 24.087], [2.402, 5.539, 20.923], [10.033, 5.874, 20.583], [2.193, 9.184, 22.98], [4.924, 7.304, 18.456], [8.814, 5.686, 24.462], [2.338, 3.995, 18.781], [6.338, 2.229, 19.018], [5.712, 5.347, 16.635], [9.163, 5.78, 15.537], [7.922, 9.155, 20.831], [7.516, 0.54, 18.79], [3.783, 7.485, 20.157], [6.038, 5.594, 18.545], [8.856, 7.429, 22.502], [3.563, 9.182, 24.453], [8.856, 0.43, 22.504], [0.754, 2.186, 24.508], [9.165, 7.24, 16.988], [7.549, 3.905, 18.775], [8.738, 4.142, 20.421], [6.329, 0.437, 22.694], [3.603, 3.932, 22.497], [1.075, 3.935, 22.692], [4.856, 7.435, 24.082], [10.486, 3.493, 19.862], [7.444, 9.186, 22.987], [2.191, 2.186, 22.979], [2.479, 9.208, 20.823], [6.002, 2.185, 24.508], [0.378, 2.373, 17.239], [0.045, 0.522, 19.54], [7.836, 2.22, 20.795], [4.856, 0.434, 24.08], [10.108, 3.934, 24.086], [1.094, 5.576, 19.362], [2.401, 2.164, 20.819], [1.078, 7.434, 22.694], [6.329, 7.436, 22.696], [3.757, 3.897, 20.335], [4.856, 3.934, 24.081], [6.003, 5.684, 24.509], [10.251, 5.487, 17.828], [1.144, 2.138, 19.019], [1.32, 4.427, 15.515], [7.443, 2.186, 22.986], [3.561, 2.183, 24.45], [3.563, 5.686, 24.451], [0.756, 5.684, 24.506], [10.108, 7.434, 24.086], [9.902, 8.076, 18.807], [8.696, 7.362, 20.25], [3.605, 7.43, 22.495], [4.996, 2.008, 20.479], [7.639, 6.931, 18.509], [8.853, 3.933, 22.504], [7.443, 5.686, 22.988], [6.003, 9.187, 24.508], [3.671, 0.331, 20.436], [4.954, 3.751, 18.639], [8.71, 3.042, 15.378], [9.075, 7.509, 12.16], [7.071, 4.764, 14.817], [4.552, 6.775, 12.433], [7.513, 5.73, 20.861], [1.73, 2.248, 14.014], [0.726, 6.279, 14.061], [1.384, 9.178, 17.888], [2.4, 7.849, 13.13], [7.566, 0.675, 14.696], [2.808, 0.84, 18.513], [3.199, 1.814, 16.007], [3.563, 4.164, 16.512], [8.921, 9.427, 14.421], [4.823, 5.653, 20.328], [7.757, 8.451, 16.156], [6.047, 9.19, 17.71]]}, "structure_after_r2SCAN": {"cell_angstrom": [10.5, 10.5, 30.0], "elements": "O O O Si O O Si O O Si Si Si O O Si Si O Si O Si O Si Si Si O O Si O Si O O O Si Si O O Si O O Si O O Si O O O O O O O O O O Si O Si Si O O Si O O O O O O O O Si O O O O Hf Hf O O O O O O O O Hf Hf O O Hf O O O Hf O O O O Hf Hf O O O O Hf O Hf O O O Hf O Hf Hf O O O O O Hf Hf Hf O O O Hf Hf O O Hf O Hf O O O Hf O Hf O O O O Hf O Hf O O O Sr Sr O Sr Sr Sr O O O O Sr La O O La", "tags": "01101111001111000100001000001101110101111011110100001100111001111000101021211221222121121211111111222211122221221211122112212211122222112112221111111111111111111", "positions_angstrom": [[9.99, 1.163, 5.688], [9.295, 0.898, 9.865], [10.376, 8.236, 15.776], [6.334, 0.602, 7.478], [10.174, 8.226, 9.651], [9.842, 1.128, 13.774], [8.435, 1.832, 14.153], [0.421, 9.187, 11.904], [8.33, 4.993, 8.181], [7.31, 4.896, 9.445], [0.096, 1.797, 9.595], [4.368, 8.986, 10.115], [6.911, 1.218, 11.108], [10.452, 3.01, 10.618], [10.016, 8.405, 8.069], [2.273, 7.023, 7.298], [2.165, 5.665, 6.4], [8.102, 6.205, 11.861], [5.89, 4.426, 8.764], [10.462, 2.546, 6.477], [2.137, 4.033, 8.47], [7.879, 7.685, 6.255], [3.948, 3.724, 11.87], [8.198, 4.75, 6.564], [9.816, 9.944, 7.568], [5.176, 10.099, 6.926], [4.969, 8.501, 7.148], [7.59, 0.715, 6.46], [6.975, 2.765, 11.524], [7.428, 6.214, 10.359], [8.616, 7.689, 7.692], [5.527, 3.445, 11.613], [0.136, 4.37, 11.445], [9.645, 8.637, 11.093], [2.608, 6.528, 8.823], [7.718, 3.602, 10.352], [9.007, 10.452, 6.243], [3.182, 2.334, 11.465], [3.453, 4.862, 10.748], [7.842, 0.304, 10.182], [2.535, 10.518, 12.163], [3.49, 7.952, 6.704], [2.068, 8.939, 11.966], [0.871, 5.406, 10.4], [8.28, 9.503, 11.057], [4.78, 9.234, 19.79], [8.546, 9.016, 5.491], [9.222, 5.032, 11.935], [6.987, 0.029, 8.843], [0.841, 7.789, 7.348], [8.214, 6.169, 5.721], [1.482, 3.083, 6.117], [2.804, 8.494, 10.562], [3.673, 0.643, 16.904], [6.249, 7.796, 6.41], [5.566, 3.624, 7.366], [2.281, 5.181, 9.635], [6.942, 6.212, 12.927], [1.498, 1.022, 9.899], [2.477, 4.132, 6.885], [10.492, 2.224, 8.06], [7.718, 2.802, 12.966], [5.308, 8.628, 11.317], [4.022, 0.131, 9.936], [3.839, 4.298, 13.35], [5.664, 2.043, 7.678], [4.088, 3.887, 6.737], [4.992, 8.235, 8.737], [2.858, 0.884, 10.793], [6.736, 4.058, 6.317], [1.006, 4.172, 12.734], [9.41, 3.754, 6.134], [3.494, 0.279, 22.309], [8.644, 0.247, 20.124], [2.082, 5.536, 22.794], [2.136, 6.993, 18.696], [5.172, 1.035, 17.455], [8.702, 2.038, 24.273], [8.704, 9.033, 24.275], [3.727, 9.562, 16.622], [0.966, 0.287, 22.508], [6.218, 3.788, 22.509], [0.645, 9.037, 24.32], [10.086, 3.965, 16.28], [9.998, 0.286, 23.901], [2.293, 5.397, 20.747], [9.921, 5.732, 20.406], [2.083, 9.036, 22.794], [4.828, 7.167, 18.324], [8.703, 5.538, 24.276], [2.259, 3.857, 18.598], [6.254, 2.082, 18.844], [5.619, 5.24, 16.508], [9.084, 5.68, 15.378], [7.791, 9.009, 20.65], [7.422, 0.386, 18.595], [3.665, 7.347, 19.994], [5.945, 5.462, 18.423], [8.746, 7.281, 22.316], [3.452, 9.034, 24.267], [8.746, 0.282, 22.318], [0.644, 2.037, 24.322], [9.052, 7.127, 16.832], [7.477, 3.754, 18.582], [8.646, 3.996, 20.238], [6.218, 0.289, 22.508], [3.493, 3.783, 22.311], [0.965, 3.786, 22.506], [4.746, 7.286, 23.896], [10.406, 3.387, 19.659], [7.334, 9.037, 22.801], [2.081, 2.037, 22.793], [2.356, 9.071, 20.624], [5.892, 2.037, 24.322], [0.304, 2.256, 17.049], [-0.064, 0.415, 19.371], [7.734, 2.066, 20.601], [4.745, 0.285, 23.894], [9.998, 3.786, 23.9], [1.0, 5.418, 19.205], [2.291, 2.021, 20.632], [0.968, 7.286, 22.508], [6.219, 7.288, 22.51], [3.661, 3.745, 20.159], [4.746, 3.786, 23.895], [5.893, 5.536, 24.323], [10.136, 5.397, 17.679], [1.044, 2.006, 18.83], [1.242, 4.342, 15.406], [7.333, 2.037, 22.8], [3.451, 2.034, 24.264], [3.453, 5.538, 24.265], [0.646, 5.535, 24.32], [9.998, 7.285, 23.9], [9.769, 7.987, 18.656], [8.588, 7.22, 20.082], [3.495, 7.282, 22.309], [4.898, 1.853, 20.3], [7.539, 6.805, 18.33], [8.743, 3.785, 22.318], [7.333, 5.537, 22.802], [5.892, 9.038, 24.322], [3.564, 0.197, 20.256], [4.879, 3.61, 18.486], [8.589, 2.948, 15.318], [9.129, 7.477, 12.122], [6.964, 4.662, 14.706], [4.562, 6.804, 12.529], [7.396, 5.572, 20.653], [1.628, 2.148, 13.907], [0.722, 6.267, 14.036], [1.264, 9.06, 17.802], [2.387, 7.877, 13.101], [7.452, 0.618, 14.545], [2.705, 0.711, 18.326], [3.122, 1.673, 15.823], [3.504, 4.026, 16.341], [8.803, 9.357, 14.311], [4.706, 5.508, 20.17], [7.649, 8.336, 15.995], [5.935, 9.052, 17.561]]}, "run_times": ["melt and quench of 2 cells with the learned potential PET-MAD, 64 runs (161 atoms): 2,054 to 5,359 s each on 4 vCPUs (AMD EPYC, Intel Xeon).", "r²SCAN relaxation, 128 runs (161 atoms): 134 to 1,491 s each on 16 vCPUs (AMD EPYC, Intel Xeon).", "HSE06 single point, 4 runs (161 atoms): 350 to 534 s each on 16 vCPUs (AMD EPYC)."]}